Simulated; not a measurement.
{"formula": "CdZn4Te5", "space_group": "P3m1", "property": "effective masses", "method": {"name": "r²SCAN+rVV10 without spin–orbit coupling or phonons, as the bare bands' conductivity masses, averaged over each edge's carriers at 300 K", "program": "The DFT code and BoltzTraP2 26.3.1", "known_error": "In our tests against HSE06 with spin–orbit coupling, r²SCAN's mean masses were 8% off for the electrons of 12 semiconductors and 13% off for the holes of nine, which were mostly too light."}, "notes": ["A carrier's mass is the harmonic mean over directions.", "The distance to the next band is the least at one k-point, among the states within 0.1 eV of the edge.", "Spin–orbit coupling on its heavy atoms can change the masses markedly.", "Spin–orbit coupling splits a degenerate valence top, and can make the holes' density-of-states mass lighter.", "Values are capped at 50 mₑ. A heavier mass is only rough, and the interpolation's noise can make it far too light.", "The remaining notes are on the crystal's structure and ground state.", "The gap in r²SCAN+rVV10 is typically 20 to 30% too narrow, by our tests.", "With spin–orbit coupling a gap in r²SCAN+rVV10 is usually too narrow, so it needn't be nearer the real one than the gap without."], "caution": "The crystal's structure or ground state is in some doubt; see the notes after the results.", "structure": {"cell": {"a": 4.34, "c": 35.983}, "sites": [["Cd", "1a", 0, 0, 0], ["Cd", "1a", 0, 0, 0.2073], ["Zn", "1a", 0, 0, 0.4069], ["Zn", "1a", 0, 0, 0.602], ["Zn", "1a", 0, 0, 0.7971], ["Zn", "1b", "1/3", "2/3", 0.1017], ["Zn", "1b", "1/3", "2/3", 0.3093], ["Zn", "1b", "1/3", "2/3", 0.5044], ["Zn", "1b", "1/3", "2/3", 0.6995], ["Zn", "1b", "1/3", "2/3", 0.8944], ["Te", "1a", 0, 0, 0.0779], ["Te", "1a", 0, 0, 0.2852], ["Te", "1a", 0, 0, 0.4802], ["Te", "1a", 0, 0, 0.6754], ["Te", "1a", 0, 0, 0.8705], ["Te", "1b", "1/3", "2/3", 0.1748], ["Te", "1b", "1/3", "2/3", 0.3827], ["Te", "1b", "1/3", "2/3", 0.5778], ["Te", "1b", "1/3", "2/3", 0.7729], ["Te", "1b", "1/3", "2/3", 0.9675]], "relaxed_in": "r²SCAN+rVV10", "starting_structure": "a calculated one from the Alexandria database"}, "values": {"electron_mass_mₑ": 0.13, "electron_density_of_states_mass_mₑ": 0.12, "effective_density_of_conduction_states_at_300_K_per_cm3": 1.1e+18, "conduction_bottom_at": "Γ", "distance_to_the_next_conduction_band_eV": 0.12, "hole_mass_mₑ": 0.91, "hole_masses_by_direction_mₑ": {"in the ab plane": 0.61, "along c": "over 50"}, "hole_density_of_states_mass_mₑ": 1.3, "effective_density_of_valence_states_at_300_K_per_cm3": 3.5e+19, "valence_top_at": "Γ", "distance_to_the_next_valence_band_eV": 0.0}, "ground_state": {"method": "r²SCAN+rVV10", "program": "dft", "energy_above_hull_meV_per_atom": 18, "magnetic_order": "none"}, "notes_on_the_results": {"notes": ["Holes, whose edge lies at Γ: 0.61 mₑ in the ab plane and 250 along c, with a harmonic mean of 0.91. Their density-of-states mass, with all bands and valleys, is 1.26 mₑ. Two bands meet at the edge.", "The remaining notes are on the crystal's structure and ground state.", "The ground state's band edges weren't searched for again with spin–orbit coupling, so its gap with that may be too wide."]}, "run_times": {"this_property": ["r²SCAN+rVV10 single point with band energies, 6 runs (20 atoms, 27 k-points): from 20 s (bands at 19 k-points) to 1.9 min (bands at 320 k-points) on 16 vCPUs (AMD EPYC), summing to 6.1 min.", "r²SCAN+rVV10 single point with band energies (20 atoms, 27 k-points, bands at 1 k-point): 22 s on 4 vCPUs (AMD EPYC).", "BoltzTraP2, band interpolation and Boltzmann transport (20 atoms, 13 bands, 165 irreducible k-points): 9 s on 4 vCPUs (AMD EPYC).", "Together these used 1.7 vCPU-hours."]}}